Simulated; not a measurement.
{"formula": "Zr2PdSb3", "space_group": "P-4m2", "property": "orbital make-up of the electronic states", "method": {"name": "r²SCAN, with Löwdin's projections of the states", "program": "our DFT code", "known_error": "In our tests on 61 crystals, our DFT code and VASP agreed within 0.05 eV on a centre and 1 point on a share nine times in ten, but another choice of orbitals often changes a share by 10 to 60% of itself, and typically moves a centre by 0.1 eV, or by 0.3 for an early metal's d and 0.7 for a metal's p."}, "notes": ["Our DFT code projects the states on free atoms' orbitals, made orthogonal by Löwdin's method, and our own script averages over energy, so counts and shares are approximate.", "A shell's centre is the mean energy of the middle 80% of its filled states, over all its element's atoms, and its marks are the means around their 10% and 90% points. Its count includes its share of the bonds, so a formally empty shell has one too.", "Energies are from the Fermi level, and states are counted down to −12 eV, or −17 for Zr 4d, Sb 5s and Sb 5p. A shell may have gaps between its marks, so its centre is a mean and needn't be a level. Weight in a distant band can pull a mark far out, and the centre too.", "Densities of states are of both spins, and are converged to about 5%, except beside narrow peaks and in dips. Those at the Fermi level are averaged over about 0.1 eV, so beside a steep edge they take in its tail.", "The rest of the states lies in shells that aren't named, such as most elements' outer s, or in no orbital, as between the atoms. Most metals' empty p shells aren't projected on, so their neighbours' counts and shares take in part of that weight.", "These states are calculated without spin–orbit coupling, which would split Sb 5p."], "values": {"filled_shells": {"Zr 4d": {"electrons_per_atom": 3.1, "centre_eV": -2.11, "lower_mark_eV": -6.4, "upper_mark_eV": -0.4}, "Pd 4d": {"electrons_per_atom": 9.3, "centre_eV": -3.18, "lower_mark_eV": -4.5, "upper_mark_eV": -1.6}, "Sb 5s": {"electrons_per_atom": 1.6, "centre_eV": -9.35, "lower_mark_eV": -10.6, "upper_mark_eV": -5.7}, "Sb 5p": {"electrons_per_atom": 3.5, "centre_eV": -2.73, "lower_mark_eV": -5.1, "upper_mark_eV": -0.8}}, "states_at_the_fermi_level_per_eV_per_atom": 0.45, "mean_states_per_eV_per_atom_in_ranges_from_the_fermi_level": {"−1.5 to 0 eV": 0.74, "−0.3 to 0 eV": 0.55, "0 to 0.3 eV": 0.41, "0 to 1.5 eV": 0.49}, "shares_at_the_fermi_level_percent": {"Zr 4d": 47, "Sb 5p": 34, "Pd 4d": 10, "Sb 5s": 1, "the rest": 7}, "states_at_the_fermi_level_per_eV_per_atom_of_its_element": {"Zr 4d": 0.64, "Pd 4d": 0.28, "Sb 5s": 0.012, "Sb 5p": 0.3}}, "structure": {"cell": {"a": 3.949, "c": 8.665}, "sites": [["Zr", "2g", 0, 0.5, 0.2622], ["Pd", "1a", 0, 0, 0], ["Sb", "1b", 0.5, 0.5, 0], ["Sb", "2g", 0, 0.5, 0.6195]], "relaxed_in": "r²SCAN", "starting_structure": "a calculated one from the Materials Project"}, "ground_state": {"method": "r²SCAN", "program": "our DFT code", "energy_above_hull_meV_per_atom": 87, "magnetic_order": "none"}, "notes_on_the_results": {"notes": ["Within 1.5 eV of the Fermi level the density of states, per eV and atom and averaged over about 0.1 eV, is highest (1.16) at the lower end of that range. Within 1.5 eV of the Fermi level it is lowest (0.26) at +1.20 eV."]}, "run_times": {"this_property": ["Our DFT code, r²SCAN single point with density of states (6 atoms, 324 k-points, 2,312-point k-mesh for the density of states): 38 s on 4 vCPUs (AMD EPYC)."]}}